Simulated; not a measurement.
{"formula": "ZnO", "space_group": "P3m1", "property": "electronic permittivity and Born charges", "method": {"name": "HSE06 perturbation theory, with the ions held, on the structure from r²SCAN", "program": "dft", "known_error": "In our tests of HSE06 on 19 crystals without moments, the electronic permittivity was typically 2% from the measured one, and at worst 35% too low."}, "notes": ["The indices and the reflectance, at normal incidence, hold well below the gap and above the vibrations, and the polarisability is by Clausius and Mossotti's relation. A single permittivity is a mean over directions, and the single index and the reflectance follow from the mean electronic permittivity. The principal indices are listed lowest first, and the birefringence is their spread.", "Tensors have x along a and y in the plane of a and b, and a Born tensor is that of the atom at its site's listed position, with a row for each direction of the field. An element's sites are numbered in the structure's order.", "The structure's stability wasn't tested in HSE06.", "The remaining notes are on the crystal's structure and ground state.", "The gap of an oxide of Zn, Cd, In or tetravalent Sn in r²SCAN is often half the real one."], "caution": "Some of these results are doubtful; see the notes after them.", "structure": {"cell": {"a": 3.225, "c": 13.102}, "sites": [["Zn", "1a", 0, 0, 0], ["Zn", "1a", 0, 0, 0.3995], ["Zn", "1b", "1/3", "2/3", 0.1998], ["Zn", "1b", "1/3", "2/3", 0.5996], ["Zn", "1c", "2/3", "1/3", 0.7998], ["O", "1a", 0, 0, 0.2491], ["O", "1a", 0, 0, 0.8492], ["O", "1b", "1/3", "2/3", 0.0494], ["O", "1b", "1/3", "2/3", 0.4488], ["O", "1c", "2/3", "1/3", 0.649]], "relaxed_in": "r²SCAN", "starting_structure": "a calculated one from the Open Quantum Materials Database"}, "values": {"electronic_permittivity": 3.77, "refractive_index": 1.94, "principal_refractive_indices": [1.939, 1.939, 1.945], "birefringence": 0.006, "reflectance_below_the_gap": 0.102, "electronic_polarisability_Å3_per_formula_unit": 2.7, "electronic_permittivity_tensor": [[3.76, 0, 0], [0, 3.76, 0], [0, 0, 3.78]], "born_charges_e": [{"site": "Zn1", "mean": 2.09, "tensor": [[2.07, 0, 0], [0, 2.07, 0], [0, 0, 2.13]]}, {"site": "Zn2", "mean": 2.09, "tensor": [[2.09, 0, 0], [0, 2.09, 0], [0, 0, 2.07]]}, {"site": "Zn3", "mean": 2.08, "tensor": [[2.07, 0, 0], [0, 2.07, 0], [0, 0, 2.12]]}, {"site": "Zn4", "mean": 2.09}, {"site": "Zn5", "mean": 2.09}, {"site": "O1", "mean": -2.09, "tensor": [[-2.07, 0, 0], [0, -2.07, 0], [0, 0, -2.12]]}, {"site": "O2", "mean": -2.09}, {"site": "O3", "mean": -2.08, "tensor": [[-2.08, 0, 0], [0, -2.08, 0], [0, 0, -2.09]]}, {"site": "O4", "mean": -2.09, "tensor": [[-2.08, 0, 0], [0, -2.08, 0], [0, 0, -2.12]]}, {"site": "O5", "mean": -2.09}]}, "measured": ["Measured on ZnO (P63mc): electronic permittivity 3.7 (optical frequencies).", "Measured on ZnO (wurtzite, P63mc): electronic permittivity 3.75.", "Measured on ZnO (hexagonal): refractive index 2.01 (powder, pigment).", "Measured on ZnO (P63mc): refractive index 2.029 (at 589 nm).", "Measured on ZnO (zincite, P63mc): refractive index 2.008 (at 589 nm).", "Measured on ZnO (zincite, P63mc): size of the birefringence 0.016 (at 589 nm, uniaxial positive).", "Measured on ZnO (zincite, P63mc): size of the birefringence 0.016 (at 589 nm, natural crystal, 99.63% ZnO).", "Measured on ZnO (hexagonal, P63mc): size of the birefringence 0.016 (at 589 nm)."], "ground_state": {"method": "r²SCAN", "program": "dft", "energy_above_hull_meV_per_atom": 6, "magnetic_order": "none"}, "notes_on_the_results": {"notes": ["Where the gap without exact exchange is narrow or closed, as it is here, HSE06's electronic permittivity can be far off.", "The remaining notes are on the crystal's structure and ground state.", "The crystal lies 6 meV per atom above another structure of this formula, a measured one (COD 2300450) in space group P6_3mc."]}, "run_times": {"this_property": ["HSE06 single point (10 atoms, 98 k-points): 16 s on 16 vCPUs (AMD EPYC).", "HSE06 DFPT permittivity and Born charges with their ground state (10 atoms, 98 k-points, further k-points of its own for the field's response): 96 s on 16 vCPUs (AMD EPYC).", "Together these used 30 vCPU-minutes."]}}